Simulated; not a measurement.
{"formula": "Zr6FeGa2", "space_group": "P-62m", "property": "magnetocrystalline anisotropy and orbital moments", "method": {"name": "r²SCAN with spin–orbit coupling, in the projected form, by second variation, summed by tetrahedra", "program": "dft", "known_error": "On 20 ferromagnetic metals in our tests, given their measured structures and orders, it had the measured easy direction for 16 and the anisotropy constant within a factor of two for 10, but another order can reverse its sign. r²SCAN has no unique form for spins that can tilt. On 60 random magnets with small cells, in the DFT code but with smearing, older PAW data and coarser k-meshes, the spin–orbit part in its multicollinear form, which we trust less, differed from the projected form's by a median of 21%, and had the other sign for 6. In the projected form, second variation came within 10% of self-consistent runs for 56 of the 58 of those that had both."}, "notes": ["The anisotropy is for 0 K, and includes the dipolar energy. We haven't tested the orbital moments against measurements.", "An element's sites are numbered as they come in the structure.", "The remaining notes are on the crystal's structure and ground state.", "r²SCAN puts the magnetic metals Cr, Fe and Co too low in energy beside many of their compounds, so one that has been made can seem unstable, most of all where that element is among its competing phases.", "r²SCAN can give a metal moments that are too large, or that the real one lacks, and can choose the wrong order."], "values": {"anisotropy_constant_MJ_per_m3": 0.057, "anisotropy_energy_meV_per_magnetic_atom": 0.063, "easy_axis": "[120]", "hard_axis": "a", "direction_is_clear_of_the_k_point_error": false, "orbital_moments_μB": {"spins along [120]": {"Zr1": 0.001, "Zr2": -0.01, "Fe": 0.031}, "spins along c": {"Zr1": -0.003, "Zr2": -0.007, "Fe": 0.034}}}, "structure": {"cell": {"a": 7.844, "c": 3.363}, "sites": [["Zr", "3f", 0.4021, 0, 0], ["Zr", "3g", 0.7501, 0, 0.5], ["Fe", "1a", 0, 0, 0], ["Ga", "2d", "1/3", "2/3", 0.5]], "relaxed_in": "r²SCAN", "starting_structure": "a calculated one from the Materials Project"}, "ground_state": {"method": "r²SCAN", "program": "dft", "energy_above_hull_meV_per_atom": 40, "magnetic_order": "antiferromagnetic"}, "notes_on_the_results": {"notes": ["In the calculated order, spins are parallel out to 6.73 Å, and opposed in 2/3 of the Fe–Fe pairs at 7.84 Å and in 2/3 at 8.53 Å. The real crystal's pattern can be another.", "Spin–orbit coupling is added to the collinear state by second variation. In r²SCAN the spin moments within atomic spheres are Zr1 ±0.02, Zr2 ±0.15, Fe ±1.40 μB.", "The easiest direction comes out as [120]. Spins along c cost 0.063 meV per magnetic atom more, and along a, the hardest, 0.093. The barrier between the first two is K = 0.057 MJ/m³, to within about 0.038 from the k-points and how they are summed. K is too near its error, so which direction is easier isn't settled. The order has less symmetry than the crystal, and this is for the domain whose spins are reversed by the shortest step along [110] and kept by that along a.", "In meV per magnetic atom, the energy along c less that along [120] is made of −0.017 from spin–orbit coupling in second variation with smearing, +0.084 from removing the smearing and −0.005 from the dipolar fields between the atoms (without a sample's shape). Half the change in each element's spin–orbit energy is Zr +0.006, Fe −0.015, Ga −0.007. That splits what two elements cause together equally between them, and would add up to the first part if second order were exact. The shares leave out what removing the smearing adds, so they are at best a rough guide to which element causes the anisotropy.", "Orbital moments are means over a site's atoms, projected on orthogonalised (Löwdin) atomic orbitals, in second variation, and positive where parallel to the atom's spin.", "The dipolar part is summed over the spin density of the run without spin–orbit coupling. It leaves out each atom's field on itself, taking an atom to be all the points that lie nearest to it. With touching spheres as the atoms, it would be −0.004 meV per magnetic atom, in place of −0.005.", "In its projected form, r²SCAN sees the spin density only along the direction that is being tested, so a tilt of the spins away from that direction has no exchange field.", "The finest k-mesh has 1,320 points. The directions' energies are summed on it by tetrahedra, which have no smearing but converge more slowly with the k-mesh. The density, the spin and orbital moments and the elements' shares have a Gaussian smearing of 0.1 eV. The PAW data and the cutoff, of 561 eV, are the defaults of the DFT code."]}, "run_times": {"this_property": ["r²SCAN single point (18 atoms, 165 k-points, spin-polarised): 93 s on 8 vCPUs (Intel Xeon).", "NumPy and SciPy, dipolar sum over the spin density: 8 s on 8 vCPUs (Intel Xeon).", "r²SCAN single point with force-theorem magnetic anisotropy, continued from the converged state (18 atoms, 165 k-points, 1,320-point k-mesh for the non-self-consistent bands, spin-polarised): 18 min on 8 vCPUs (Intel Xeon).", "Together these used 2.6 vCPU-hours."]}}